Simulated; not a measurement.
{"formula": "K2NaPaO4", "space_group": "P2/m", "property": "spin–orbit splittings at the band edges", "method": {"name": "r²SCAN with spin–orbit coupling", "program": "dft", "known_error": "In our tests on 11 semiconductors with no atom heavier than tellurium, r²SCAN's split-off energies were typically 5% under the measured ones (in Carrier and Wei, arXiv:cond-mat/0403409), while its gaps are usually too narrow, and its spin splittings have had only one test against measurement (Sakano et al., arXiv:1205.3005)."}, "notes": ["The bands, and so the gap, were made self-consistent with spin–orbit coupling, with no atom moved.", "The crystal has an inversion, which with time reversal keeps every level twofold, so no band's spins are split.", "Coordinates of k are in the reciprocal axes of the conventional cell.", "The remaining notes are on the crystal's structure and ground state.", "Few compounds of Pa have been made, so a missing competing phase is likelier than usual.", "Where empty 5f levels set the gap, that in r²SCAN can be far narrower than a hybrid functional's, and we haven't tested it against measurement.", "With spin–orbit coupling a gap in r²SCAN is usually too narrow, so it needn't be nearer the real one than the gap without."], "structure": {"cell": {"a": 5.929, "b": 3.595, "c": 6.455, "beta": 107.58}, "sites": [["K", "1a", 0, 0, 0], ["K", "1e", 0.5, 0.5, 0], ["Na", "1f", 0, 0.5, 0.5], ["Pa", "1g", 0.5, 0, 0.5], ["O", "2m", 0.282, 0, 0.693], ["O", "2n", 0.294, 0.5, 0.311]], "relaxed_in": "r²SCAN", "starting_structure": "a calculated one from the Alexandria database"}, "values": {"r²SCAN_gap_without_the_coupling_eV": 3.43, "r²SCAN_gap_with_the_coupling_eV": 3.29, "valence_top_at": "near k = (0.44, 0, 0.19)", "conduction_bottom_at": "zone-boundary point k = (0, 0, 0.5)", "valence_spin_splitting_meV": 0, "valence_spin_splitting_coefficient_α_eV_Å": 0, "conduction_spin_splitting_meV": 0, "conduction_spin_splitting_coefficient_α_eV_Å": 0}, "ground_state": {"method": "r²SCAN", "program": "dft", "energy_above_hull_meV_per_atom": 13, "magnetic_order": "none"}, "notes_on_the_results": {"notes": ["Without the coupling, neither edge is a threefold level that lies clear of the other bands, so no split-off energy is given."]}, "run_times": {"this_property": ["r²SCAN+SOC single point with band energies (8 atoms, 80 k-points, with a search for the band edges over many further k-points): 9 s on 16 vCPUs (AMD EPYC)."]}}